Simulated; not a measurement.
{"formula": "NbAuZn4", "space_group": "P6/mmm", "property": "Mössbauer parameters", "of": {"nucleus": "197Au"}, "method": {"name": "r²SCAN", "program": "dft", "known_error": "Those of linear gold(I) were 11 to 38% too small, and those of square-planar gold(III) up to 1.9 mm/s off, most of all where the measured one is near zero."}, "notes": ["Spin–orbit coupling is left out, which can move the gradients at and beside Au. In our tests it moved some heavy elements' by next to nothing, and Bi's in Bi₂Se₃ by over half."], "structure": {"cell": {"a": 4.219, "c": 5.928}, "sites": [["Nb", "1a", 0, 0, 0], ["Au", "1b", 0, 0, 0.5], ["Zn", "4h", "1/3", "2/3", 0.2424]], "relaxed_in": "r²SCAN", "starting_structure": "a calculated one from the Alexandria database"}, "values": {"sites": {"Au": {"isomer_shift_mm_per_s": null, "quadrupole_splitting_mm_per_s": -2.91, "Vzz_1e21_V_per_m2": -27.5, "asymmetry": 0, "Vzz_axis": "along c (towards a neighbouring Nb)"}}}, "ground_state": {"method": "r²SCAN", "program": "dft", "energy_above_hull_meV_per_atom": 88, "magnetic_order": "none"}, "notes_on_the_results": {"notes": ["The parameters are for atoms at rest. Velocities are for the γ ray of 77.3 keV. The splitting has the sign of eQVzz, for the ground level's tabulated quadrupole moment Q of +547 mb (Stone, IAEA, INDC(NDS)-0833, 2021).", "At Au the isomer shift comes out as +1.65 mm/s.", "By Löwdin's projections in the DFT code, Au's d orbitals hold 9.74 electrons, and dxy + dx²−y² − (dxz + dyz)/2 − dz² is +0.05, with z along the axis of Vzz. These counts move charge from anions to cations, so they compare only between sites with like neighbours, and to about 0.03 electron. A positive imbalance makes Vzz more positive, but uneven p orbitals, which aren't counted, often outweigh it.", "The isomer shift is against a source in Pt, from the density at the nucleus by a straight line that is fitted to the measured shifts of 12 sites. It misses those by nearly a fifth of their range, so the shift isn't given as a value."]}, "run_times": {"this_property": ["r²SCAN single point with electric field gradients (6 atoms, 5,054 k-points): 19 s on 4 vCPUs (Intel Xeon).", "r²SCAN single point with electric field gradients on a coarser k-mesh as a check (6 atoms, 2,475 k-points): 29 s on 4 vCPUs (Intel Xeon).", "r²SCAN single point (6 atoms, 1,296 k-points): 20 s on 4 vCPUs (Intel Xeon).", "Together these used 4.5 vCPU-minutes."]}}